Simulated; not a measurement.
{"formula": "Li3AtCl2", "space_group": "Imm2", "property": "band gap", "method": {"name": "HSE06, without phonons or spin–orbit coupling, but for the values that name the coupling", "program": "dft", "known_error": "We have no test against measurement on compounds of At, and in our tests on ten ionic halides to which it gave 4 to 6 eV, HSE06 was 1.1 to 2.6 eV narrower than the measured band gap."}, "notes": ["The change that spin–orbit coupling makes to the gap is from HSE06 made self-consistent with it.", "Coordinates of k are in the reciprocal axes of the conventional cell.", "The remaining notes are on the crystal's structure and ground state.", "Nearly all the compounds of At from which the hull is built are copies of like elements' compounds, so a missing competing phase is likelier than usual.", "Spin–orbit coupling, left out unless a result names it, is strong in At. In our r²SCAN tests it raised four astatides' formation energies by 0.2 eV per At atom, lowered KAtF₄'s by as much, and narrowed the astatides' gaps by up to 0.9 eV."], "structure": {"cell": {"a": 4.221, "b": 12.636, "c": 5.607}, "sites": [["Li", "2a", 0, 0, 0], ["Li", "4d", 0, 0.3096, 0.1235], ["At", "2b", 0, 0.5, 0.8384], ["Cl", "4d", 0, 0.1743, 0.8309]], "relaxed_in": "r²SCAN", "starting_structure": "a guess, made by putting other elements into another crystal's structure, with its cell estimated from like compounds, by learned potentials and a fit to DFT's volumes"}, "values": {"band_gap_eV": 4.22, "gap_type": "indirect", "valence_top_at": "zone-boundary point k = (0, 1, 0)", "conduction_bottom_at": "Γ", "least_direct_gap_eV": 4.26, "least_direct_gap_at": "Γ", "band_gap_with_spin_orbit_eV": 3.73, "gap_type_with_spin_orbit": "direct, or nearly so", "least_direct_gap_with_spin_orbit_eV": 3.73}, "ground_state": {"method": "r²SCAN", "program": "dft", "energy_above_hull_meV_per_atom": 30, "band_gap_eV": 3.86, "band_gap_with_spin_orbit_eV": 3.42, "magnetic_order": "none"}, "run_times": {"this_property": ["HSE06 single point with band energies (6 atoms, 48 k-points, bands at 1 k-point): 12 s on 16 vCPUs (Intel Xeon).", "HSE06 single point (6 atoms, 32 k-points): 11 s on 16 vCPUs (Intel Xeon).", "HSE06+SOC single point (6 atoms, 32 k-points): 52 s on 16 vCPUs (Intel Xeon).", "Together these used 20 vCPU-minutes."]}}